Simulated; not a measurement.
{"formula": "SiC2N6H12F6", "space_group": "C2/m", "property": "orbital make-up of the electronic states", "method": {"name": "r²SCAN+rVV10, with Löwdin's projections of the states", "program": "our DFT code", "known_error": "In our tests on 61 crystals, our DFT code and VASP agreed within 0.05 eV on a centre and 1 point on a share nine times in ten, but another choice of orbitals often changes a share by 10 to 60% of itself, and typically moves a centre by 0.1 eV, or by 0.3 for an early metal's d and 0.7 for a metal's p."}, "notes": ["Our DFT code projects the states on free atoms' orbitals, made orthogonal by Löwdin's method, and our own script averages over energy, so counts and shares are approximate.", "A shell's centre is the mean energy of the middle 80% of its filled states, over all its element's atoms, and its marks are the means around their 10% and 90% points. Its count includes its share of the bonds, so a formally empty shell has one too.", "Energies are from the valence-band top, and states are counted down to −12 eV. A shell may have gaps between its marks, so its centre is a mean and needn't be a level. Weight in a distant band can pull a mark far out, and the centre too.", "The shares of the highest filled and the lowest empty state are means over any states that are degenerate with them. Those within 0.3 eV can differ, since a flatter band nearby can outweigh that state.", "The rest of the states lies in shells that aren't named, such as most elements' outer s, or in no orbital, as between the atoms.", "The remaining notes are on the crystal's structure and ground state.", "In a crystal of molecules, the gap in r²SCAN+rVV10 was typically 35 to 45% narrower than by G₀W₀ in our tests."], "caution": "Some of these results are doubtful; see the notes after them.", "structure": {"cell": {"a": 12.541, "b": 7.257, "c": 5.814, "beta": 114.97}, "sites": [["Si", "2a", 0, 0, 0], ["C", "4i", 0.2771, 0, 0.7273], ["N", "4i", 0.3817, 0, 0.7185], ["N", "8j", 0.2243, 0.1587, 0.7276], ["H", "8j", 0.0735, 0.3799, 0.2566], ["H", "8j", 0.1466, 0.159, 0.7421], ["H", "8j", 0.232, 0.2208, 0.2527], ["F", "4i", 0.1481, 0, 0.1678], ["F", "8j", 0.0131, 0.1656, 0.8073]], "relaxed_in": "r²SCAN+rVV10", "starting_structure": "a measured one from the Crystallography Open Database"}, "values": {"filled_shells": {"Si 3p": {"electrons_per_atom": 0.6, "centre_eV": -5.99, "lower_mark_eV": -6.6, "upper_mark_eV": -5.1}, "C 2p": {"electrons_per_atom": 1.8, "centre_eV": -6.15, "lower_mark_eV": -8.7, "upper_mark_eV": -4.5}, "N 2p": {"electrons_per_atom": 4.2, "centre_eV": -4.94, "lower_mark_eV": -9.4, "upper_mark_eV": -0.4}, "H 1s": {"electrons_per_atom": 0.5, "centre_eV": -7.46, "lower_mark_eV": -10.2, "upper_mark_eV": -5.7}, "F 2p": {"electrons_per_atom": 5.7, "centre_eV": -3.9, "lower_mark_eV": -6.6, "upper_mark_eV": -2.3}}, "shares_within_0.3_eV_of_the_valence_band_top_percent": {"N 2p": 98, "F 2p": 1, "the rest": 1}, "shares_within_0.3_eV_of_the_conduction_band_bottom_percent": {"C 2p": 34, "N 2p": 28, "H 1s": 11, "the rest": 26}, "shares_of_the_highest_filled_state_percent": {"N 2p": 98, "F 2p": 1, "the rest": 1}, "shares_of_the_lowest_empty_state_percent": {"C 2p": 23, "H 1s": 22, "N 2p": 19, "the rest": 36}}, "ground_state": {"method": "r²SCAN+rVV10", "program": "our DFT code", "energy_above_hull_meV_per_atom": 0, "magnetic_order": "none"}, "notes_on_the_results": {"notes": ["What a shell has below the lowest energy that is counted, as in the 2s bands of N, O and F, is left out, so its count can be short. That limit may run through a band here, so the marks and centres of H 1s may depend on it.", "The remaining notes are on the crystal's structure and ground state.", "Its volume ends 6% smaller than in the measured structure from which it began. The calculation leaves out thermal and zero-point expansion."]}, "run_times": {"this_property": ["Our DFT code, r²SCAN+rVV10 single point with density of states (27 atoms, 80 k-points, 891-point k-mesh for the density of states): 32 s on 16 vCPUs (AMD EPYC)."]}}